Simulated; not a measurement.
{"formula": "CsPbBr3", "space_group": "Pnma", "property": "a calculation that gave no result", "of": "relaxed structure and ground state", "method": {"name": "r²SCAN", "program": "ABINIT 10.8.3", "in_general": "The crystal is relaxed with density functional theory in ABINIT, a plane-wave PAW code, using r²SCAN, a meta-GGA functional, with spin. DFT starts from a learned potential's guess (PET-MAD or PET-OMat) where that lies near the starting structure, and from the starting structure too where the guess goes far. A few collinear magnetic orders are tried wherever a moment survives, and the relaxation keeps the starting symmetry unless such an order lowers it. All this is at 0 K, for perfectly ordered crystals, without zero-point energy, spin–orbit coupling, a Hubbard U or long-range dispersion forces. ABINIT's PAW files are the JTH set, which was made with PBE. In our tests ABINIT's formation energies differed from those of another code, our DFT code, by 7 meV per atom in the median, but by 40 to 70 in some oxides, oxysalts, nitrides and fluorides."}, "notes": ["Its times may leave out other runs that it had begun."], "structure": {"relaxed_in": null, "starting_structure": "a measured one from the Crystallography Open Database", "before_relaxation": {"space_group": "Pnma", "cell": {"a": 8.244, "b": 11.735, "c": 8.198}, "sites": [["Cs", "4c", 0.031, 0.25, 0.493], ["Pb", "4a", 0, 0, 0], ["Br", "4c", 0.4963, 0.25, 0.5455], ["Br", "8d", 0.2065, 0.5239, 0.7061]]}}, "notes_on_the_results": {"notes": ["It stopped with an error."]}, "run_times": {"this_calculation": ["ABINIT, r²SCAN single point, 2 runs (20 atoms, 8 k-points, spin-polarised, light settings): 8.1 to 11 min each on 16 vCPUs.", "The learned potential PET-OMat, finite-difference Hessian to precondition DFT's relaxation, 3 runs (20 atoms): 10 s each on 4 vCPUs (AMD EPYC), summing to 30 s.", "ABINIT, r²SCAN relaxation, 3 runs (20 atoms): from 33 min (4 k-points, 6 steps) to 42 min (24 k-points, 3 steps) on 16 vCPUs, summing to 1.8 h.", "ABINIT, r²SCAN single point with band energies, unfinished, 2 runs (20 atoms): 7.3 min (18 k-points) and 11 min (24 k-points) on 16 vCPUs (AMD EPYC).", "Together these used 39 vCPU-hours."]}}